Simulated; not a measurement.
{"formula": "Cd2PdCl6", "space_group": "C2/c", "property": "Bader charges", "method": {"name": "r²SCAN+rVV10, with Bader's analysis of the density", "program": "our DFT code", "known_error": "In our tests on over 100 crystals, our DFT code's and VASP's mean charges of an element differed by 0.01 e in the median, and by about 0.3 e at most, in perchlorates, where our DFT code's match a calculation with all the electrons."}, "notes": ["Sites are numbered by element in the order of the structure's list, and are given only where an element's atoms differ by 0.05 e or more.", "A Bader charge is not an oxidation state: in a salt it's usually smaller, and in an alloy it also counts how the atoms share the space.", "Our own script averages the atoms' charges, and gives any maximum of the density on a bond between two like atoms of a non-metal or metalloid to those atoms.", "The remaining notes are on the crystal's structure and ground state.", "In our tests on compounds of Rh, Ir, Pd, Pt or Au with oxygen or a halogen, the gap in r²SCAN+rVV10 was typically 30 to 50% narrower than HSE06's, which may itself be too wide."], "values": {"mean_charges_e": {"Cd": 1.2, "Pd": 0.7, "Cl": -0.52}, "charges_of_unlike_sites_e": {"Cl1": -0.45, "Cl2": -0.58, "Cl3": -0.52}, "mean_basin_volumes_Å3": {"Cd": 17.3, "Pd": 20.8, "Cl": 29.3}}, "structure": {"cell": {"a": 13.858, "b": 10.025, "c": 7.348, "beta": 114.92}, "sites": [["Cd", "8f", 0.2424, 0.0804, 0.3056], ["Pd", "4e", 0, 0.3346, 0.25], ["Cl", "8f", 0.0726, 0.3331, 0.5962], ["Cl", "8f", 0.1359, 0.0555, 0.9327], ["Cl", "8f", 0.1683, 0.3331, 0.2595]], "relaxed_in": "r²SCAN+rVV10", "starting_structure": "a calculated one from the Alexandria database"}, "ground_state": {"method": "r²SCAN+rVV10", "program": "our DFT code", "energy_above_hull_meV_per_atom": 77, "magnetic_order": "none"}, "run_times": {"this_property": ["Our DFT code, r²SCAN+rVV10 single point with Bader charges (18 atoms, 80 k-points): 9 s on 16 vCPUs (AMD EPYC)."]}}